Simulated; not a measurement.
{"formula": "Er4Rh7Sb6", "space_group": "Im-3m", "property": "plasma frequency and Fermi velocity", "method": {"name": "r²SCAN", "program": "Our DFT code and BoltzTraP2 26.3.1", "known_error": "In our tests on 28 metals, its plasma frequencies missed the measured ones by 13% in the median and were mostly too high, most of all in the magnets Fe and FeSn, at 1.7 and 2.6 times the measured."}, "notes": ["BoltzTraP2 interpolated the bands from 72 irreducible k-points. The sums over the Fermi surface are at 300 K, without spin–orbit coupling. The plasma frequency is Drude's, unscreened. All electrons are taken to have one mean free path λ, which isn't calculated. Correlations that make electrons heavier are left out.", "The remaining notes are on the crystal's structure and ground state.", "Er is calculated as trivalent, with its 4f electrons held in the core, so their moment and levels are left out. Its PAW file is pslibrary's, regenerated with an added f projector that was set by agreement with VASP.", "The ground state's values with spin–orbit coupling are our DFT code's without it, plus the changes that VASP finds in r²SCAN, since our DFT code can't add it with our PAW files that hold 4f electrons in the core."], "values": {"plasma_frequency_eV": 2.6, "rms_fermi_velocity_1e5_m_per_s": 3.34, "resistivity_times_mean_free_path_1e-16_ohm_m2": 24.7}, "structure": {"cell": {"a": 8.694}, "sites": [["Er", "8c", 0.25, 0.25, 0.25], ["Rh", "2a", 0, 0, 0], ["Rh", "12d", 0.25, 0, 0.5], ["Sb", "12e", 0.317, 0, 0]], "relaxed_in": "r²SCAN", "starting_structure": "a calculated one from the Open Quantum Materials Database"}, "ground_state": {"method": "r²SCAN", "program": "our DFT code", "energy_above_hull_meV_per_atom": 0, "magnetic_order_without_4f_moments": "none"}, "notes_on_the_results": {"notes": ["On their own k-mesh, these sums have 0.45 states per eV and atom at the Fermi level."]}, "run_times": {"this_property": ["Our DFT code, r²SCAN single point with band energies (17 atoms, 6×6×6 k-mesh, bands at 16 k-points): 26 s on 4 vCPUs (AMD EPYC).", "Our DFT code, r²SCAN single point with band energies, 4 runs (17 atoms, 6×6×6 k-mesh): from 9 s (bands at 35 k-points) to 38 s (bands at 320 k-points) on 16 vCPUs (AMD EPYC), summing to 95 s.", "BoltzTraP2, band interpolation and Boltzmann transport, 3 runs (17 atoms, 6 bands): from 3 s (16 irreducible k-points) to 4 s (72 irreducible k-points) on 4 vCPUs (Intel Xeon), summing to 10 s.", "Together these used 28 vCPU-minutes."]}}